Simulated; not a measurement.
{"property": "charge levels of a point defect", "host": "zircon, ZrSiO₄", "formula": "ZrSiO4", "space_group": "I4_1/amd", "defect": "an interstitial H", "symbol": "H_i", "method": "The defects' values and the gaps are calculated by DFT, and not measured. The main ones are the hybrid HSE06's, with PBE0's and r²SCAN's beside them where those were obtained. The program is the DFT code, a plane-wave PAW code, at 420 eV, with one mean-value k-point in each supercell. In every functional the cell is held at r²SCAN's lattice, and the host's sites and the distances between them are r²SCAN's. At each charge r²SCAN relaxed many starts in the small cell (sites, bonds made or broken, spins and random moves), and the best of those in the main cell. HSE06 then relaxed the best few at the charges that might be stable, with further starts where a carrier might settle on one atom. PBE0, whose gap is wider, relaxed HSE06's lowest states again. Charged cells have Kumagai and Oba's correction (Phys. Rev. B 89, 195205), by our own code, with the static permittivity. Band edges are the perfect crystal's in the same functional, a hybrid's from a coarse mesh plus r²SCAN's change to a fine one, and they aren't shifted to the measured gap. As a check of the size, r²SCAN's lowest structures were relaxed again in the large cell. There is no spin–orbit coupling, dispersion term or vibrational energy. Each run's spin is collinear and fixed. Open shells with no net spin were tried only on dangling bonds in a covalent crystal, or where some moments had turned over by themselves. Holes on separate anions were mostly tried only with parallel spins, so their net spin is undecided.", "known_error": "Against 60 measured levels of pairs, most of them in Si and none a deep one in an oxide, this method's HSE06 missed by 0.09 eV on average and by at most 0.42, so close levels or spins may be in the wrong order, and 14 of the 60 came out metastable or at or beyond a band's edge. Against 18 measured binding energies HSE06 missed by 0.21 eV on average and by at most 0.74, nearly always binding too strongly. Other functionals' values weren't checked against measurements. Levels in wide-gap oxides and nitrides are probably less sure, since they move with the share of exact exchange. The large cell moved about 95% of r²SCAN's levels and bindings by 0.09 eV or less, though it tends to move a layered host's further. Searching 61 defects again, with three times the random moves, found a lower state in HSE06 for 5 of them, by 0.2 to 0.5 eV, and at 7 of 183 stable charges.", "definitions": "Each charge has the lowest sites, shape and spin that were found for it, so a level may join states on unlike sites. Levels are thermodynamic. Stable charges, structures and unlabelled values are HSE06's. A level at or just beyond an edge is of a localised state, and may lie inside the real gap, above all where HSE06's is too narrow. Another functional's values are for the same charges, from its own valence band, and may lie outside its own gap. They're left out where no such state was obtained in it, or its lowest isn't counted. A state isn't counted if a carrier has over 30% of its weight spread on the far half of the atoms, so shallow, hydrogen-like levels are missing, and such a donor or acceptor shows as charged across the gap. Nor is one in which the host breaks down at an extreme charge, by joining its anions with more holes than the parts bring or by further atoms leaving their sites, though most that have a milder charge's shape do count, as do most pairs with v_O at +2. Such states weren't searched in full. A state's energy is its cell's less the perfect cell's, with its electrons exchanged at the valence band's top and no reservoir for its atoms. Its nearest atoms are in Å from its middle. An atom's moment is the spin in its share of the cell, which can be a neighbour's dangling bond's. A small v is a vacancy.", "notes_with_values_in_HSE06_unless_they_name_another_method": ["Some of these results are doubtful; see the notes after them."], "band_gap_eV": {"HSE06": 6.45, "PBE0": 7.23, "r2SCAN": 5.24}, "stable_charges_in_HSE06": [1, -1], "charge_transition_levels": [{"transition": "(+1/-1)", "above_valence_band_eV": {"HSE06": 4.72, "PBE0": 5.12, "r2SCAN": 3.85, "r2SCAN_in_the_large_cell": 3.85}, "below_conduction_band_in_HSE06_eV": 1.73}], "levels_of_metastable_charges_between": [{"transition": "(+1/0)", "above_valence_band_eV": {"HSE06": 5.81, "r2SCAN": 5.03}, "below_conduction_band_in_HSE06_eV": 0.64}, {"transition": "(0/-1)", "above_valence_band_eV": {"HSE06": 3.63, "r2SCAN": 2.67}, "below_conduction_band_in_HSE06_eV": 2.82}], "states": [{"method": "HSE06", "charge": 1, "stable_for_fermi_levels_eV": [0.0, 4.72], "net_spin_μB": 0, "structure": "One H lies between the sites, with 1 O at 0.99 Å.", "energy_eV": {"HSE06": -18.612}, "of_which_Kumagai_Oba_correction_eV": 0.141, "nearest_atoms": ["H 0.00 0.00 0.00", "O -0.98 0.13 -0.08", "O 1.87 0.14 0.41", "Si -1.27 1.48 0.93", "O 0.80 1.39 -1.72", "O 0.79 -1.97 -1.05", "O -0.07 -2.01 1.28", "O -0.06 1.47 1.99", "Si 2.03 1.38 -0.64", "Zr -1.31 -2.10 -0.64", "O -1.31 2.56 -0.24", "O -1.29 -0.74 -2.50", "Zr -1.27 1.40 -2.21", "Zr 2.04 -1.99 0.87"]}, {"method": "HSE06", "charge": 0, "stable_for_fermi_levels_eV": null, "net_spin_μB": 1, "structure": "One H lies between the sites, with 1 O at 0.98 Å. Its largest moments, in μB, are 0.71 on Zr.", "energy_eV": {"HSE06": -12.802}, "of_which_Kumagai_Oba_correction_eV": 0}, {"method": "HSE06", "charge": -1, "stable_for_fermi_levels_eV": [4.72, 6.45], "net_spin_μB": 0, "structure": "One H lies between the sites, with 2 Si at 1.62 Å.", "energy_eV": {"HSE06": -9.17}, "of_which_Kumagai_Oba_correction_eV": 0.1, "nearest_atoms": ["H 0.00 0.00 0.00", "Si -1.46 0.02 -0.69", "Si 1.46 0.02 0.69", "O 0.44 0.02 2.00", "O -0.43 0.02 -2.00", "O -1.78 -1.23 0.36", "O 1.78 -1.23 -0.36", "O -1.76 1.26 0.36", "O 1.76 1.26 -0.36", "Zr -1.68 0.02 2.28", "Zr 1.68 0.02 -2.28"], "next_state_found": {"method": "HSE06", "higher_by_eV": {"HSE06": 0.53}, "net_spin_μB": 0, "structure": "One H lies between the sites, with 2 Zr at 1.98 to 1.99 Å and 4 O at 2.10 to 2.18 Å."}}], "search": {"charges_tried": [-3, -2, -1, 0, 1], "r2SCAN_relaxations_in_the_small_cell": 289, "r2SCAN_relaxations_in_the_main_cell": 19, "HSE06_relaxations": 11}, "host_crystal": {"lattice": "relaxed in r²SCAN", "primitive_cell_Å": ["3.3118 3.3118 2.9941", "-3.3118 -3.3118 2.9941", "3.3118 -3.3118 -2.9941"], "atoms_Å": ["Zr 0.0000 -1.6559 0.7485", "Zr 3.3118 -1.6559 2.2456", "Si 3.3118 -1.6559 -0.7485", "Si 0.0000 -1.6559 3.7426", "O 3.3118 -2.8747 -1.8211", "O 0.0000 -0.4371 4.8152", "O 1.2188 -1.6559 2.6700", "O 2.0930 -1.6559 0.3241", "O 0.0000 -3.7489 1.1729", "O 3.3118 0.4371 1.8211", "O -1.2188 -1.6559 2.6700", "O 4.5306 -1.6559 0.3241"], "static_permittivity_in_r2SCAN_xx_yy_zz": [12.6, 12.6, 11.9], "supercells": {"small": {"atoms": 96, "nearest_image_Å": 11.1}, "main": {"atoms": 180, "nearest_image_Å": 13.8, "matrix": [[-3, -2, -2], [2, 0, -1], [0, -1, 2]], "k_point": [0.23, -0.23, -0.25]}, "large": {"atoms": 360, "nearest_image_Å": 16}}}, "notes_on_the_results": {"notes_with_values_in_HSE06_unless_they_name_another_method": ["In HSE06 the host traps an electron by itself, 0.09 eV from the band's edge, so a further one that a defect holds no more than 0.05 eV deeper isn't counted."]}, "run_times": ["search of many r²SCAN relaxations, four at a time, in the small cell, 5 runs (97 atoms): 740 to 1,991 s each on 16 vCPUs (AMD EPYC).", "r²SCAN relaxation, in the main cell, 20 runs: 53 to 268 s each on 8 vCPUs (AMD EPYC).", "HSE06 band edges, in the primitive cell (12 atoms): 13 s on 32 vCPUs (AMD EPYC).", "r²SCAN band edges, in the primitive cell, 2 runs (12 atoms): 6 to 14 s each on 32 vCPUs (AMD EPYC).", "HSE06 relaxation, in the main cell, 12 runs: 6 to 21 s each on one H100.", "r²SCAN relaxation, in the large cell, 3 runs: 5 to 7 s each on one H100.", "PBE0 relaxation, in the main cell, 3 runs: 6 s each on one H100.", "PBE0 band edges, in the primitive cell (12 atoms): 22 s on 32 vCPUs (AMD EPYC)."]}